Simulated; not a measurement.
{"subject": "Diffusion of one Cu adatom on Al(111) with Pt in a quarter of its top layer", "series": ["Adatoms on Al(111) with Pt in a quarter of its top layer, in which the adatom changes", "Cu adatoms on Al(111), with a solute in a quarter of its top layer, in which the solute changes"], "substrate": "The cell has Al₆₀Pt₄ and one adatom, in 11.28 × 11.28 Å at 60°, and is 22.4 Å high. It was cut from the fcc crystal (a = 3.990 Å in r²SCAN+rVV10), with close-packed rows along x, and its lowest 32 atoms are held. The added element's arrangement is a chosen model, p(2×2), and wasn't compared with others, such as mixed, clustered or misfitted ones. The clean slab was relaxed in each semilocal method, also from one random shake, which found nothing lower by over 0.02 eV. The lowest site's slab was also relaxed without its adatom. That found nothing lower in r²SCAN+rVV10 and RPBE, though in r²SCAN+rVV10 the whole top layer has moved with the adatom on it, which may depend on the cell's size. It ended under that clean slab, by 0.34 eV in PBEsol (with atoms moved by up to 1.6 Å). So there adsorption energies count from that reconstructed layer, which this cell's size may select, and whose arrangement the site may or may not share. The clean surface's other values, the changes from it and the names of places are of the first structure. No other reconstruction was tried, whatever the real face does.", "method": {"r²SCAN+rVV10": "Plane-wave PAW in the DFT code, with a cutoff of 570 eV (the middle of a smooth one), 3 × 3 k-points centred on Γ, Gaussian smearing of 0.15 eV extrapolated to zero, and a dipole correction. Sites and saddles were run without spin, unless a test of each found a lower magnetic state. Each site and saddle is converged to 0.03 eV/Å on DFT's own forces, and each saddle's DFT curvature along its path is negative or nearly zero, unless a doubt says otherwise. Forces had an SCF tolerance of 1e-6 eV an atom, which is looser than the default. Each energy had the default, and the program's search for lower electronic states. Its search took in a site that another search had found, and that proved lower in this method.", "PBEsol": "Converged in the same way at its own lattice constant (+0.6%), with a cutoff of 420 eV. r²SCAN+rVV10's points didn't give its barriers, so it had a search of its own, from those paths.", "RPBE": "Converged in the same way at its own lattice constant (+1.9%), with a cutoff of 420 eV. r²SCAN+rVV10's points didn't give its barriers, so it had a search of its own, from those paths.", "search": "The learned potential PET-MAD-S v1.6.0, corrected to this case's 75 r²SCAN+rVV10 points, proposed the structures. From 9 unlike places it found 3 sites and traced 6 paths between sites. Exchange with the surface's atoms isn't covered. Every energy here is DFT's, but which sites a saddle joins, and the stability of each point in other directions, rest on that corrected potential.", "left_out": "The energies have no zero-point or thermal part, and no spin–orbit coupling. The cell is neutral, and the surface has no defects but those named."}, "known_errors": ["No measurement on a strained, capped, alloyed or partly covered metal was compared. Against 87 measured barriers on flat faces, mostly of metals, r²SCAN+rVV10's median error is 26% (0.08 eV), more often too high than too low, which misses our mark of 20%. Between cases that share an adatom or a substrate and differ by over 0.1 eV, it has the right order in 169 of 186 pairs, with a mean error of 47% of the mean difference. The measurements have errors too, and those of different laboratories sometimes differ severalfold. On the 67 that all three have, the median errors are 25% in r²SCAN+rVV10, 26% in PBEsol and 19% in RPBE.", "Against 26 measured adsorption energies of metal atoms, nearly all on metals, r²SCAN+rVV10's median error is 26% (0.53 eV; always guessing the measured median gives 15%), and it binds too strongly in 21. That misses our mark of 10%.", "A harder search from other starts, begun on another potential, was made for 24 random cases of this sort. It changed none of 31 barriers by over 0.03 eV, and 2 more had a value in only one of the searches. Rearranged structures are only met by chance, and it met one over 0.1 eV below the usual search's lowest in 1 of those cases. In one its lowest site was 1.6 eV (20%) higher.", "In 15 random cases on flat metals, two more layers with a finer k-mesh and more vacuum changed barriers by a mean of 0.01 eV (2% of their mean size) and at most 0.03 eV, and adsorption energies by a mean of 0.04 eV (1% or less of their mean size) and at most 0.14 eV. In 1 case the larger cell gave no barrier. In one more the two cells' lowest sites were unlike structures, 2.8 eV apart.", "In 11 random cases on flat metals, a wider cell changed barriers by a mean of 0.01 eV (3% of their mean size) and at most 0.07 eV, and adsorption energies by a mean of 0.04 eV (1% of their mean size) and at most 0.11 eV. In one more the two cells' lowest sites were unlike structures, 1.1 eV apart."], "meanings": "An adsorption energy is from the clean slab and the free atom, and is negative where the atom binds. A barrier for hopping is the highest saddle on the lowest route that was found from the adatom's lowest site to a copy of it, less that site's energy. A structure counts as rearranged, and not as a site, if an atom of the slab has left its place, or if the adatom lies over 2 Å below where it would touch the slab from above (by covalent radii). In an exchange the adatom takes a surface atom's place, and that atom becomes the adatom. Its barrier also counts from the lowest site.", "doubts": ["Some of these results are doubtful; see the notes after them."], "energies_eV": {"barrier for hopping, in the easiest direction": {"r²SCAN+rVV10": 0.993}, "barrier for exchange with a surface atom": {"PBEsol": 0.008}, "adsorption energy": {"r²SCAN+rVV10": -3.828}, "adsorption energy in the rearranged structure": {"r²SCAN+rVV10": -4.681}}, "not_found": ["RPBE has no barrier for hopping in the easiest direction, as the paths that were tried lead down into a rearranged structure.", "The barrier for hopping in the easiest direction isn't given in PBEsol, as PBEsol's lowest route runs below the site from which it starts, by 0.39 eV on the corrected potential, so the atom may be trapped on the way. That route's top lies 1.17 eV above the site.", "The adsorption energy isn't given in PBEsol, as it converged a lower site on the reconstructed layer.", "The adsorption energy isn't given in RPBE, as other cases found a lower reconstruction of the clean slab than the one from which it would count."], "routes_in_r²SCAN+rVV10": {"barrier for hopping, in the easiest direction": "Routes of this height span the whole plane. On the corrected potential one of them has 3 moves, of 2.8, 2.8 and 1.3 Å, and advances by (-5.6, 0.0) Å."}, "sites_and_saddles_in_r²SCAN+rVV10": {"lowest site": {"nearest_neighbours_A": "1 Al at 2.34, 1 Al at 2.41, 1 Al at 2.42, 1 Al at 2.54, 1 Pt at 2.55, 1 Al at 2.63", "height_over_the_clean_slab's_outermost_atom_A": 0.2, "most_displaced_atom_of_the_slab": "Pt, by 1.37 Å, with its neighbours 1 Al at 2.45, 1 Al at 2.48, 1 Al at 2.49, 1 Al at 2.50, 1 Al at 2.54, 1 Cu at 2.55, 1 Al at 2.65, 1 Al at 2.82 Å", "adatom's_Hirshfeld_moment_muB": 0.0, "change_in_the_work_function_eV": -0.03, "atoms_around_the_adatom_A": "Cu 0.00 0.00 0.00; Al -2.28 0.53 0.03; Al 2.15 -1.08 -0.10; Al -0.61 -2.34 0.11; Al -0.82 0.21 -2.39; Pt 1.82 1.67 -0.62; Al -0.46 2.59 0.01; Al 2.05 0.14 -2.57; Al 0.66 -2.28 -2.41; Al 0.64 2.67 -2.57; Al -2.16 -2.24 -2.44; Al -3.87 -1.55 -0.04; Al -2.16 2.67 -2.37; Al 4.02 1.16 0.35"}, "saddle of the hop": {"energy_over_the_lowest_site_eV": 0.993, "place": "a bridge", "nearest_neighbours_A": "2 Al at 2.31, 1 Al at 2.76, 1 Pt at 2.94", "height_over_the_clean_slab's_outermost_atom_A": 1.58, "most_displaced_atom_of_the_slab": "Al, by 0.25 Å", "adatom's_Hirshfeld_moment_muB": 0.0, "change_in_the_work_function_eV": -0.07, "adatom's_rough_share_of_the_motion_along_the_path": 0.87, "atoms_around_the_adatom_A": "Cu 0.00 0.00 0.00; Al -0.92 1.38 -1.61; Al 0.73 -1.49 -1.61; Al -2.08 -1.20 -1.37; Pt 2.04 1.17 -1.76; Al 0.61 0.35 -3.76; Al 3.50 -1.28 -1.57; Al 0.63 3.67 -1.57"}, "other site 1": {"energy_over_the_lowest_site_eV": 0.842, "place": "an fcc hollow (above no atom of the second layer)", "nearest_neighbours_A": "3 Al at 2.40", "height_over_the_clean_slab's_outermost_atom_A": 1.76, "most_displaced_atom_of_the_slab": "Al, by 0.10 Å", "adatom's_Hirshfeld_moment_muB": 0.0, "change_in_the_work_function_eV": -0.1, "atoms_around_the_adatom_A": "Cu 0.00 0.00 0.00; Al 1.48 -0.85 -1.69; Al -0.01 1.71 -1.69; Al -1.48 -0.85 -1.69; Pt 0.00 -3.33 -2.01; Pt -2.89 1.66 -2.01; Pt 2.88 1.67 -2.01"}, "other site 2": {"energy_over_the_lowest_site_eV": 0.863, "place": "an hcp hollow (above an atom of the second layer)", "nearest_neighbours_A": "3 Al at 2.39", "height_over_the_clean_slab's_outermost_atom_A": 1.83, "most_displaced_atom_of_the_slab": "Al, by 0.11 Å", "adatom's_Hirshfeld_moment_muB": 0.0, "change_in_the_work_function_eV": -0.07, "atoms_around_the_adatom_A": "Cu 0.00 0.00 0.00; Al 0.00 -1.65 -1.73; Al -1.43 0.83 -1.73; Al 1.43 0.83 -1.73; Pt 0.00 3.35 -2.08; Pt 2.90 -1.68 -2.08; Pt -2.90 -1.68 -2.08; Al 0.00 0.00 -4.04"}, "rearranged structure": {"energy_over_the_lowest_site_eV": -0.853, "nearest_neighbours_A": "1 Al at 2.42, 1 Al at 2.44, 1 Al at 2.52, 1 Al at 2.54, 1 Al at 2.55, 1 Pt at 2.62", "height_over_the_clean_slab's_outermost_atom_A": 0.27, "most_displaced_atom_of_the_slab": "Al, by 1.74 Å, with its neighbours 1 Pt at 2.53, 1 Al at 2.66, 1 Al at 2.76, 1 Al at 2.80, 1 Al at 2.83 Å", "adatom's_Hirshfeld_moment_muB": 0.0, "change_in_the_work_function_eV": -0.03, "atoms_around_the_adatom_A": "Cu 0.00 0.00 0.00; Al -2.23 0.93 -0.15; Al -0.47 -2.40 -0.01; Al 2.19 -1.24 -0.12; Al -0.03 2.54 0.15; Al -0.73 -0.16 -2.43; Pt 2.13 1.39 -0.63; Al 2.11 -0.16 -2.62; Al 0.75 2.31 -2.59; Al 0.79 -2.62 -2.47; Al -2.06 2.31 -2.55; Al -3.62 -1.75 -0.17; Al -2.08 -2.56 -2.53"}}, "in_the_other_searches": {"PBEsol": {"lowest site": {"nearest_neighbours_A": "1 Al at 2.34, 1 Al at 2.43, 1 Al at 2.45, 1 Pt at 2.54, 1 Al at 2.56, 1 Al at 2.61", "size_of_the_adatom's_moment_muB": 0.0}, "saddle of the easiest hop": {"place": "an fcc hollow (above no atom of the second layer)", "nearest_neighbours_A": "3 Al at 2.39", "size_of_the_adatom's_moment_muB": 0.0}}, "RPBE": {"lowest site": {"place": "an hcp hollow (above an atom of the second layer)", "nearest_neighbours_A": "3 Al at 2.44", "size_of_the_adatom's_moment_muB": 0.0}}}, "clean_surface": {"work_function_eV": {"r²SCAN+rVV10": 4.16, "PBEsol": 4.12, "RPBE": 3.97}, "top_layer's_d_band_centre_from_the_Fermi_level_eV": {"r²SCAN+rVV10": {"Pt": -3.41}}}, "free_atom": {"moment_muB": {"r²SCAN+rVV10": 1.0, "PBEsol": 1.0, "RPBE": 1.0}}, "notes_on_the_results": {"doubts": ["In RPBE another search's lowest site relaxed into a rearranged structure, 1.19 eV under its own. So its barriers are those of a metastable adatom.", "The search in PBEsol ended with a site or path that DFT hadn't converged and that might change a barrier.", "r²SCAN+rVV10 converged on a lower minimum than the one given, which the search's last paths don't include, so it may have missed a lower site.", "PBEsol converged on a lower minimum than the one given, which the search's last paths don't include, so it may have missed a lower site.", "The search met a structure in which the atom has gone beneath the surface, or displaced or reacted with its atoms, and which is 0.85 eV lower in r²SCAN+rVV10, 0.75 eV lower in PBEsol and 1.32 eV lower in RPBE. So any barriers are those of a metastable adatom, and the barrier to that structure, which wasn't calculated, may be lower.", "In r²SCAN+rVV10 and PBEsol a path between sites that is lower than the hop leads down into a rearranged structure, on the corrected potential. It wasn't counted as a hop, so the atom may well sink or react before it hops, and no rates are given.", "At the lowest site one of the slab's atoms has moved by 1.4 Å, so the adatom is partly embedded or the surface has buckled under it."]}, "run_times": ["r²SCAN+rVV10 relaxation of a bulk metal in the DFT code (1 atoms): 7 s on 8 vCPUs (AMD EPYC).", "r²SCAN+rVV10 relaxation of a clean slab (64 atoms): 173 s on 16 vCPUs (AMD EPYC).", "search for sites and paths on the learned potential PET-MAD-S v1.6.0 (65 atoms): 883 s on 8 vCPUs (AMD EPYC).", "r²SCAN+rVV10 single points that steer the search in the DFT code, 9 runs (65 atoms): 10 to 21 s each on one H100.", "search for sites and paths on the learned potential PET-MAD-S v1.6.0, corrected to the DFT points so far, 39 runs (65 atoms): 271 to 4,599 s each on 8 vCPUs (AMD EPYC, Intel Xeon).", "r²SCAN+rVV10 points that settle a minimum, and its search for lower states, in the DFT code, 9 runs (65 atoms): 32 to 60 s each on one H100.", "r²SCAN+rVV10 points that settle a saddle, and its search for lower states, in the DFT code, 5 runs (65 atoms): 36 to 68 s each on one H100.", "r²SCAN+rVV10 single point of a clean slab, with the search for lower states, in the DFT code, 2 runs (64 atoms): 21 to 22 s each on one H100.", "r²SCAN+rVV10 states of a free atom in the DFT code (1 atoms): 40 s on 8 vCPUs (AMD EPYC).", "r²SCAN+rVV10 single points for the adatom's vibrations in the DFT code, 4 runs (65 atoms): 18 to 36 s each on one H100.", "PBEsol relaxation of a bulk metal in the DFT code (1 atoms): 5 s on 8 vCPUs (AMD EPYC).", "PBEsol relaxation of a clean slab, 3 runs (64 atoms): 11 to 23 s each on one H100.", "PBEsol single point of a clean slab, with the search for lower states, in the DFT code, 2 runs (64 atoms): 14 to 16 s each on one H100.", "PBEsol states of a free atom in the DFT code (1 atoms): 11 s on 8 vCPUs (AMD EPYC).", "PBEsol points that settle a minimum, and its search for lower states, in the DFT code, 28 runs (65 atoms): 20 to 58 s each on one H100.", "PBEsol points that settle a saddle, and its search for lower states, in the DFT code, 37 runs (65 atoms): 23 to 78 s each on one H100.", "PBEsol single points that steer the search in the DFT code, 19 runs (65 atoms): 8 to 22 s each on one H100.", "search for sites and paths on the learned potential PET-MAD-S v1.6.0, corrected to the DFT points so far, 9 runs (65 atoms): 1,364 to 4,958 s each on 16 vCPUs (AMD EPYC, Intel Xeon).", "RPBE relaxation of a bulk metal in the DFT code (1 atoms): 6 s on 8 vCPUs (AMD EPYC).", "RPBE relaxation of a clean slab, 3 runs (64 atoms): 9 to 19 s each on one H100.", "RPBE single point of a clean slab, with the search for lower states, in the DFT code, 2 runs (64 atoms): 16 to 19 s each on one H100.", "RPBE states of a free atom in the DFT code (1 atoms): 11 s on 8 vCPUs (AMD EPYC).", "RPBE points that settle a minimum, and its search for lower states, in the DFT code, 30 runs (65 atoms): 24 to 60 s each on one H100.", "RPBE points that settle a saddle, and its search for lower states, in the DFT code, 17 runs (65 atoms): 26 to 64 s each on one H100.", "RPBE single points that steer the search in the DFT code, 14 runs (65 atoms): 9 to 20 s each on one H100.", "r²SCAN+rVV10 relaxation of a clean slab (64 atoms): 14 s on one H100."]}